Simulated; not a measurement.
{"formula": "ZrCl3", "space_group": "C2/m", "property": "large polarons", "method": {"name": "r²SCAN+rVV10, by Fröhlich's model and Feynman's solution of it, from the band masses, the Born charges and the vibrations at Γ, with the response to a field in r²SCAN", "program": "dft", "known_error": "In our tests on six simple semiconductors and halides, the electrons' coupling lay within 20% of the value that follows from measurements in five (listed by Devreese, arXiv:cond-mat/0004497) and was half of it in CuCl (whose measured phonon we took from memory), and holes, edges of d or f bands and compounds of Pb, Bi or Po weren't tested."}, "notes": ["Masses are in electron masses, at the polar phonons' energy from each band edge, and α is the Fröhlich coupling. The model leaves out short-range forces, which can trap a carrier whatever its α.", "Here k is in the reciprocal vectors of the cell that is given."], "caution": "Some of these results are doubtful; see the notes after them.", "structure": {"cell": {"a": 6.303, "b": 10.613, "c": 6.071, "beta": 90.25}, "sites": [["Zr", "4g", 0, 0.1426, 0], ["Cl", "4i", 0.1731, 0, 0.7286], ["Cl", "8j", 0.1783, 0.3266, 0.7655]], "relaxed_in": "r²SCAN+rVV10", "starting_structure": "a calculated one from the Materials Project"}, "values": {"electron_frohlich_coupling": 2.67, "electron_polaron_binding_meV": 90, "electron_polaron_mass_m_e": 7.2, "hole_frohlich_coupling": 2.85, "hole_polaron_binding_meV": 97, "hole_polaron_mass_m_e": 5.7, "mean_longitudinal_polar_phonon_meV": 32}, "ground_state": {"method": "r²SCAN+rVV10", "program": "dft", "energy_above_hull_meV_per_atom": 4, "magnetic_order": "none", "kind_of_order_is_decided_in_this_method": false}, "notes_on_the_results": {"notes": ["ε∞ is 4.30 and ε₀ is 6.32, and 1/ε∞ − 1/ε₀, as a mean over directions, is 0.0733. The longitudinal polar modes that screen most lie between 15 and 45 meV. One mean stands for them only roughly.", "Electrons, at a point near k = (0.58, 0.12, −0.31): the conductivity mass is 2.7, and α uses ⟨√m⟩² = 3.7. Summed over the polar modes, α is 2.67, and with a mean phonon of 32 meV the length √(ħ/2mω) is 5.7 Å. The polaron is bound by 89.6 meV, and its mass is 7.2. With the band's anisotropy, the coupling is taken to add to the polaron's mass as α = 4.16 would in a round band. By direction and band, the masses run from about 1.1 to 11 or more, so one mass stands for them only roughly. So heavy a carrier, with so short a length, may really be a small polaron, which this model doesn't describe.", "Holes, at the zone-boundary point k = (0, 0, 0.5): the conductivity mass is 2.7, and α uses ⟨√m⟩² = 3.3. Summed over the polar modes, α is 2.85, and with a mean phonon of 33 meV the length √(ħ/2mω) is 5.9 Å. The polaron is bound by 96.6 meV, and its mass is 5.7. With the band's anisotropy, the coupling is taken to add to the polaron's mass as α = 3.43 would in a round band. By direction and band, the masses run from about 1.3 to 13 or more, so one mass stands for them only roughly. So heavy a carrier, with so short a length, may really be a small polaron, which this model doesn't describe.", "With so narrow a calculated gap, ε∞ and a light band's mass can be far off, and the polarons' values with them.", "The remaining notes are on the crystal's structure and ground state.", "The crystal's relaxation began in space group P-31m with 8 atoms in the primitive cell, and didn't keep that symmetry.", "A rougher run with a net moment of 1 μB held in the primitive cell lay 6.8 meV per atom lower, so a state with moments probably lies lower.", "At its size, the gap in r²SCAN+rVV10 is typically 20 to 40% too narrow, by our tests, and can be under half the real one."]}, "run_times": {"this_property": ["r²SCAN+rVV10 finite-difference Γ-point phonons with their ground state (8 atoms, 180 k-points): 97 s on 16 vCPUs (Intel Xeon).", "r²SCAN DFPT permittivity and Born charges with their ground state (8 atoms, 180 k-points, further k-points of its own for the field's response): 9 s on 16 vCPUs (AMD EPYC).", "r²SCAN+rVV10 single point with band energies, 2 runs (8 atoms, 5×5×5 k-mesh): 6 s (bands at 112 k-points) and 10 s (bands at 393 k-points) on 16 vCPUs (Intel Xeon).", "r²SCAN+rVV10 single point with band energies, 3 runs (8 atoms, 5×5×5 k-mesh): from 9 s (bands at 1 k-point) to 16 s (bands at 15 k-points) on 4 vCPUs (Intel Xeon), summing to 39 s.", "Together these used 35 vCPU-minutes."]}}